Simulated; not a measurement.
{"title": "the first reaction of Cl₂ near the Si–Si back bond of (*Si)₂(*SiH)SiCl, on Si(100)-(2×1), with one H on each dimer atom", "sort": "an etchant's first reaction at a bond", "process": "chemical etching, by neutral molecules or atoms in a vacuum, with no ions, light or solvent", "equation": "the surface + Cl₂(g) → Cl (on a further Si44 and its neighbour Si52) + Cl (on a further Si56), with the surface's Si44–Si52 parted", "notation": "A star marks an atom that is bound to the rest of the solid, a dot a dangling bond, and (g) one molecule or atom in the gas.", "surface": "Si(100)-(2×1), with one H on each dimer atom. On the reacting Si atom, Cl took the place of H.", "molecules": ["Cl₂, chlorine"], "method": {"slab": "The slab was cut from the bulk crystal, with 7 atomic layers and an H-capped back. The lowest 2 layers and their H are held. For this record DFT relaxed all but the 32 held atoms of the slab's 80 (Si₅₆H₂₃Cl), in a periodic cell of 10.87 by 10.87 Å at 90° (1.18 nm²) that is 25 Å high.", "dft": "Plane-wave PAW DFT, with a cutoff of 510 eV (around which the plane waves fade out), a 2×2 mesh of k-points shifted from Γ by 0.5 and 0.5 of a step, Gaussian smearing of 0.01 eV and a dipole correction. Each gas is one molecule in a box, at the same cutoff. Structures were converged on r²SCAN+rVV10's own forces, to 0.03 eV/Å unless a doubt says otherwise, by our optimiser, in which a learned potential only chooses the next point. Each energy is then a single point with a search for lower electronic states, magnetic ones included. The values in HSE06-D3(BJ), rev-vdW-DF2 and RPBE are such single points on r²SCAN+rVV10's structures, and not those methods' own minima or saddles. RPBE has no dispersion term, so can put a state that dispersion binds, as it does a large adsorbed molecule, far too high.", "search": "Paths were searched with the potential PET-MAD (PET-MAD-S 1.6, learned from r²SCAN without spin), with D3(BJ) added. From 5 choices of reacting atoms it relaxed 110 poses with the bonds half made, tried to climb from 18 of them to saddles, and drove the bonds from 10 other starts, and found 8 paths, repeats included. The choices were of these sorts: end on; side on. 4 of the lowest paths were then tried in DFT. Each saddle has a negative curvature in DFT, and was followed down on both sides. A lower path, or another reaction altogether, may exist. Any barrier between the gas and the path's start wasn't searched for in DFT. Beside those counts, a second search from 34 new starts, with another learned potential, offered DFT no further path. Paths that begin after some other reaction were refused. ", "zero_point_terms": "They are harmonic, from the vibrations of 17 atoms at and around the reacting bonds, with all the others held.", "warnings": "The optimiser's points go through the program's interface for dynamics, which can warn of a trajectory's energy whenever the search jumps to an unrelated structure. A real change of electronic state at a given structure shows against its single point, and is then listed as a doubt."}, "known_errors": ["Where 17 saddles from the same search were set against experiments, mostly for small molecules on silicon and metals, r²SCAN+rVV10's energy from the gas was off by 0.38 eV on average (70% of their mean size), and too low in 16. Against seven measured activation energies of eliminations from silanes, halodisilanes and germanes in the gas, r²SCAN+rVV10 with zero-point terms was off by 0.18 eV on average (8%), and missed our mark on the changes between like reactions (0.28 eV off, or about 100% of their mean size). On those molecules ωB97M-V (7%) and CCSD(T) (5%) met our marks. The highest step of one atom's removal didn't predict the measured activation energies of eight whole etches of Si and SiO₂, and missed our mark. Three of those, all by halogens or their atoms, had a stage for which no path to a stable product was found, and the other five were off by 0.8 eV on average (about 80%).", "In a random 44 steps with a whole barrier, a harder search from another seed moved that by a mean 0.04 eV (3%), and lowered no highest saddle by over 0.05 eV, but in two it found only a barrier 0.3 or 0.5 eV (5 or 48%) higher. Of eight with a partial or stray path, it lowered one by 1.05 eV (75% of those barriers' mean). Of 11 with no barrier, it gave a saddle in one. ", "Energies are electronic ones, extrapolated to no smearing, with no zero-point, thermal or entropy terms and no spin–orbit coupling. They hold for this slab and coverage, and the slab's size wasn't varied for this case.", "Only this bond was searched, so the etchant may react more easily at another. "], "doubts": ["This is the flat monohydride, whereas a wafer that was last cleaned in HF is rougher and richer in H.", "Some of these results are doubtful; see the notes after them."], "reacting_bonds": {"mechanism_searched": "A search for the cleavage of just this bond found no path from the whole etchant and surface. So this one asked only for one Cl–Cl bond's parting beside it, and the equation tells what followed.", "bonds_to_break": ["Cl81–Cl82"], "other_pairs_that_may_bond_or_part": ["Si44–Si52", "Si44–Cl81", "Si52–Cl81", "Si56–Cl82"]}, "outcome": "One saddle was found on the path. ", "values": [{"quantity": "barrier", "definition": "The energy of the saddle less that of the adsorbed complex. The path itself starts 0.04 eV above the latter, and no barrier between those two was calculated.", "eV": {"r²SCAN+rVV10": 0.25, "HSE06-D3(BJ)": 0.45, "rev-vdW-DF2": 0.16, "RPBE": 0.42}, "agreement": "The slab's 3 methods with dispersion span 0.29 eV, or 116% of r²SCAN+rVV10's value.", "zero_point_term_to_add_eV": {"r²SCAN+rVV10": -0.01}}, {"quantity": "saddle's energy from the gas", "definition": "The energy of the saddle less that of the reactants apart. It's negative where the saddle lies below the gas's level.", "eV": {"r²SCAN+rVV10": -0.01, "HSE06-D3(BJ)": 0.15, "rev-vdW-DF2": -0.13, "RPBE": 0.54}, "agreement": "The slab's 3 methods with dispersion disagree on the sign, and span 0.28 eV.", "zero_point_term_to_add_eV": {"r²SCAN+rVV10": 0.0}}, {"quantity": "reverse barrier", "definition": "The energy of the saddle less that of the path's end.", "eV": {"r²SCAN+rVV10": 1.23, "HSE06-D3(BJ)": 1.41, "rev-vdW-DF2": 1.05, "RPBE": 0.69}, "agreement": "The slab's 3 methods with dispersion span 0.36 eV, or 29% of r²SCAN+rVV10's value.", "zero_point_term_to_add_eV": {"r²SCAN+rVV10": -0.03}}, {"quantity": "largest rise", "definition": "Each method's own largest rise from one state to a later one, between the reactants and the products, among the states that it calculated. In r²SCAN+rVV10 it's from the adsorbed complex to the saddle.", "eV": {"r²SCAN+rVV10": 0.25, "HSE06-D3(BJ)": 0.45, "rev-vdW-DF2": 0.16, "RPBE": 0.54}, "agreement": "The slab's 3 methods with dispersion span 0.29 eV, or 116% of r²SCAN+rVV10's value.", "zero_point_term_to_add_eV": {"r²SCAN+rVV10": -0.01}}, {"quantity": "adsorption energy", "definition": "The energy of the adsorbed complex less that of the reactants apart. It's negative where the gas binds, before it reacts. Only places near the reacting sites were searched.", "eV": {"r²SCAN+rVV10": -0.26, "HSE06-D3(BJ)": -0.3, "rev-vdW-DF2": -0.28, "RPBE": 0.12}, "agreement": "The slab's 3 methods with dispersion agree on the sign, and span 0.04 eV, or 15% of r²SCAN+rVV10's value. RPBE, without dispersion, has the opposite sign to r²SCAN+rVV10.", "zero_point_term_to_add_eV": {"r²SCAN+rVV10": 0.01}}, {"quantity": "reaction energy", "definition": "The energy of the path's end less that of the reactants apart. It's negative where the step releases energy. The product is the minimum in which this path ends, and may not be the lowest.", "eV": {"r²SCAN+rVV10": -1.24, "HSE06-D3(BJ)": -1.25, "rev-vdW-DF2": -1.18, "RPBE": -0.15}, "agreement": "The slab's 3 methods with dispersion agree on the sign, and span 0.07 eV, or 6% of r²SCAN+rVV10's value. RPBE, without dispersion, has the same sign as r²SCAN+rVV10.", "zero_point_term_to_add_eV": {"r²SCAN+rVV10": 0.03}}], "rate_constants": {"about": "log₁₀ of rates in s⁻¹ over one saddle at one site, by harmonic transition-state theory. Each takes its method's energies, and r²SCAN+rVV10's quantum vibrations of the atoms that the zero-point terms cover, with those under 50 cm⁻¹ raised to that. The spread is that of the methods with dispersion. It isn't the whole error, since tunnelling, other paths, anharmonic motion and the other atoms' entropy are left out. None is given where a barrier is too low for the theory, or from a molecule that the method binds by under 3kT. They haven't been checked against measurements, and aren't rates of growth or etching.", "tables": [{"of": "From the gas over the saddle. It's for a free site and an ideal gas at 1 Torr, and holds while adsorbed molecules mostly desorb again. None is given where they would mostly fill the site.", "rates": [{"celsius": 25, "log10_per_second": {"r²SCAN+rVV10": 2.3, "HSE06-D3(BJ)": -0.6, "rev-vdW-DF2": 4.2, "RPBE": -7.0}, "spread_in_decades": 4.8}, {"celsius": 250, "log10_per_second": {"r²SCAN+rVV10": 2.5, "HSE06-D3(BJ)": 0.9, "rev-vdW-DF2": 3.6, "RPBE": -2.8}, "spread_in_decades": 2.7}, {"celsius": 600, "log10_per_second": {"r²SCAN+rVV10": 2.8, "HSE06-D3(BJ)": 1.8, "rev-vdW-DF2": 3.4, "RPBE": -0.4}, "spread_in_decades": 1.6}]}, {"of": "From the adsorbed complex over the saddle. The molecule can desorb instead, so this doesn't rank gases by how readily they react.", "rates": [{"celsius": 25, "log10_per_second": {"r²SCAN+rVV10": 8.0, "HSE06-D3(BJ)": 4.6, "rev-vdW-DF2": 9.6, "RPBE": null}, "spread_in_decades": 5.0}, {"celsius": 250, "log10_per_second": {"r²SCAN+rVV10": 9.8, "HSE06-D3(BJ)": 7.9, "rev-vdW-DF2": 10.7, "RPBE": null}, "spread_in_decades": 2.8}, {"celsius": 600, "log10_per_second": {"r²SCAN+rVV10": 10.8, "HSE06-D3(BJ)": 9.7, "rev-vdW-DF2": 11.4, "RPBE": null}, "spread_in_decades": 1.7}]}, {"of": "Backwards from the path's end over the saddle.", "rates": [{"celsius": 25, "log10_per_second": {"r²SCAN+rVV10": -7.7, "HSE06-D3(BJ)": -10.7, "rev-vdW-DF2": -4.7, "RPBE": 1.4}, "spread_in_decades": 6.0}, {"celsius": 250, "log10_per_second": {"r²SCAN+rVV10": 1.1, "HSE06-D3(BJ)": -0.6, "rev-vdW-DF2": 2.8, "RPBE": 6.3}, "spread_in_decades": 3.4}, {"celsius": 600, "log10_per_second": {"r²SCAN+rVV10": 5.8, "HSE06-D3(BJ)": 4.8, "rev-vdW-DF2": 6.8, "RPBE": 8.9}, "spread_in_decades": 2.0}]}]}, "states": {"about": "All of these are r²SCAN+rVV10's, unless a key names another method. An atom's number is its place in the cell, and a bonded neighbour is any atom within about 1.3 times the sum of the covalent radii, which at a saddle can be a mere contact. Energies count from the surface before the step, with any arriving gas far away. An imaginary wavenumber is from DFT's curvature along a direction that the optimiser's model gave, so its size is a lower limit. Stiff vibrations are the harmonic ones above 1300 cm⁻¹, of the atoms around the reacting bonds alone. Bader's charges are left out where their basins were doubtful, and on a slab with covalent bonds between like atoms, where their signs can mislead. Löwdin's are on another scale, and are too positive by the electrons that their orbitals miss, as their mean shows. A slab's gap and edges are those of the whole thin slab at its k-points, surface states and underside included, so they aren't the material's own. Those points omit Γ, so they can overstate even the slab's gap, and serve only to compare states. Where a molecule has no bound empty level, its LUMO is a state of its box. The dipole is the whole cell's, and is positive where its positive end is on top.", "in_order": [{"state": "the surface before the step", "is": "a minimum", "lengths_Å": {"Si44–Si52": 2.35}, "stiff_vibrations_per_cm": [2160, 2161, 2164, 2169], "bonded_neighbours_Å": {"Si44": "Si37 2.35, Si52 2.35, Si53 2.36, Si40 2.38", "Si52": "H75 1.49, Si43 2.35, Si44 2.35, Si49 2.41", "Si56": "H79 1.49, Si48 2.36, Si47 2.36, Si51 2.41"}, "loewdin_charges_e": {"Si44": 0.02, "Si52": 0.14, "Si56": 0.15, "mean of all atoms": 0.04}, "gap_eV": {"r²SCAN+rVV10": 1.67, "HSE06-D3(BJ)": 2.1}, "band_edges_from_the_vacuum_eV": {"r²SCAN+rVV10": {"highest_filled": -5.45, "lowest_empty": -3.78}, "HSE06-D3(BJ)": {"highest_filled": -5.71, "lowest_empty": -3.61}}, "dipole_e_Å": -0.1}, {"state": "the arriving gas", "is": "a molecule of Cl₂", "lengths_Å": {"Cl81–Cl82": 1.99}, "bonded_neighbours_Å": {"Cl81": "Cl82 1.99", "Cl82": "Cl81 1.99"}, "loewdin_charges_e": {"Cl81": 0.05, "Cl82": 0.05, "mean of all atoms": 0.05}, "homo_lumo_gap_eV": {"r²SCAN+rVV10": 3.47, "HSE06-D3(BJ)": 4.75}}, {"state": "the adsorbed complex", "is": "a minimum off the path, the lowest that was found with the gas whole, which may lie at another site", "energy_eV": -0.26, "lengths_Å": {"Cl81–Cl82": 2.02, "Cl82–H79": 2.24, "Cl82–Si56": 3.4}, "stiff_vibrations_per_cm": [2060, 2164, 2183, 2193], "bonded_neighbours_Å": {"Si56": "H79 1.50, Si48 2.35, Si47 2.36, Si51 2.40", "H79": "Si56 1.50", "Cl81": "Cl82 2.02", "Cl82": "Cl81 2.02"}, "loewdin_charges_e": {"Si56": 0.17, "H79": -0.05, "Cl81": 0.0, "Cl82": 0.04, "mean of all atoms": 0.04}, "gap_eV": {"r²SCAN+rVV10": 1.34, "HSE06-D3(BJ)": 2.03}, "dipole_e_Å": -0.18}, {"state": "the path's start", "is": "a minimum", "energy_eV": -0.23, "lengths_Å": {"Cl81–Cl82": 2.0, "Si44–Si52": 2.36, "Si44–Cl81": 3.86, "Si52–Cl81": 3.84, "Si56–Cl82": 4.18}}, {"state": "the saddle", "is": "a saddle", "energy_eV": -0.01, "lengths_Å": {"Cl81–Cl82": 2.27, "Si44–Si52": 2.52, "Si44–Cl81": 2.6, "Si52–Cl81": 2.64, "Si56–Cl82": 3.96}, "imaginary_wavenumber_per_cm": 105, "stiff_vibrations_per_cm": [2170, 2178, 2187, 2208], "bonded_neighbours_Å": {"Si44": "Si53 2.35, Si40 2.39, Si37 2.41, Si52 2.52, Cl81 2.60", "Si52": "H75 1.49, Si43 2.35, Si49 2.42, Si44 2.52, Cl81 2.64", "Si56": "H79 1.49, Si48 2.35, Si47 2.36, Si51 2.41", "Cl81": "Cl82 2.27, Si44 2.60, Si52 2.64", "Cl82": "Cl81 2.27"}, "loewdin_charges_e": {"Si44": 0.12, "Si52": 0.21, "Si56": 0.17, "Cl81": -0.02, "Cl82": -0.23, "mean of all atoms": 0.04}, "gap_eV": {"r²SCAN+rVV10": 0.96, "HSE06-D3(BJ)": 1.38}, "dipole_e_Å": -0.49}, {"state": "the path's end", "is": "a minimum", "energy_eV": -1.24, "lengths_Å": {"Cl81–Cl82": 3.28, "Si44–Si52": 3.49, "Si44–Cl81": 2.32, "Si52–Cl81": 2.18, "Si56–Cl82": 2.67}, "stiff_vibrations_per_cm": [2145, 2188, 2191, 2214], "bonded_neighbours_Å": {"Si44": "Cl81 2.32, Si53 2.33, Si40 2.37, Si37 2.37", "Si52": "H75 1.49, Cl81 2.18, Si43 2.33, Si49 2.39", "Si56": "H79 1.48, Si47 2.35, Si48 2.36, Si51 2.43, Cl82 2.67", "Cl81": "Si52 2.18, Si44 2.32", "Cl82": "Si56 2.67"}, "loewdin_charges_e": {"Si44": 0.32, "Si52": 0.41, "Si56": 0.25, "Cl81": -0.02, "Cl82": -0.51, "mean of all atoms": 0.04}, "gap_eV": {"r²SCAN+rVV10": 1.55, "HSE06-D3(BJ)": 2.01}, "dipole_e_Å": -0.23}]}, "structures": {"about": "Positions in Å of the reacting groups and the atoms that hold them, with the vacuum along +z. The minima and saddles are r²SCAN+rVV10's. The slab is periodic in its plane, so two bonded atoms may be printed a cell apart.", "the path's start": "Si37 5.44 5.43 12.24; Si40 8.16 2.72 12.50; Si43 4.00 1.43 13.72; Si44 6.72 4.15 13.75; Si47 9.59 1.28 13.75; Si48 1.42 3.99 13.70; Si49 3.22 4.93 14.90; Si51 2.22 0.51 14.95; Si52 4.91 3.23 14.94; Si53 7.64 5.96 14.95; Si56 11.39 2.21 14.95; H75 5.23 2.88 16.36; H79 11.06 2.62 16.34; Cl81 8.06 2.79 17.11; Cl82 9.13 1.76 18.44", "the saddle": "Si37 5.42 5.39 12.29; Si40 8.17 2.72 12.51; Si43 3.99 1.44 13.68; Si44 6.78 4.15 13.85; Si47 9.60 1.29 13.76; Si48 1.42 4.00 13.69; Si49 3.18 5.01 14.88; Si51 2.22 0.52 14.94; Si52 4.78 3.19 15.04; Si53 7.67 6.02 14.97; Si56 11.40 2.23 14.96; H75 4.54 2.82 16.46; H79 11.07 2.64 16.35; Cl81 7.19 2.80 16.02; Cl82 8.56 2.18 17.73", "the path's end": "Si37 5.40 5.35 12.32; Si40 8.25 2.72 12.49; Si43 3.92 1.39 13.64; Si44 7.04 4.35 13.71; Si47 9.64 1.27 13.76; Si48 1.36 3.97 13.74; Si49 3.06 5.03 14.95; Si51 2.19 0.44 14.88; Si52 4.26 2.99 15.31; Si53 7.69 6.17 15.02; Si56 11.38 2.20 15.04; H75 3.93 2.49 16.67; H79 11.32 2.28 16.52; Cl81 6.41 3.16 15.60; Cl82 9.56 4.08 15.55"}, "notes_on_the_results": {"doubts": ["Another proposed path, which might be lower, came to nothing in DFT. The etchant had already reacted where the path began. That may be the path that is now given."]}, "run_times": ["r²SCAN+rVV10 relaxation, with the learned potential PET-MAD choosing the steps, 9 runs (80 to 82 atoms): 30 to 155 s each on 16 vCPUs (AMD EPYC, Intel Xeon, Intel Xeon 6975P-C).", "r²SCAN+rVV10 single point, with a search for lower electronic states, 16 runs (80 to 82 atoms): 44 to 207 s each on 16 vCPUs (AMD EPYC, Intel Xeon, Intel Xeon 6975P-C).", "search for the step's paths with the learned potential PET-MAD and D3(BJ), 2 runs (82 atoms): 1,611 to 3,848 s each on 16 vCPUs (AMD EPYC, Intel Xeon).", "starts for a second search with the learned potential PET-MAD and D3(BJ), 2 runs (82 atoms): 201 to 238 s each on 8 vCPUs (AMD EPYC).", "searches for saddles and their ends with a learned potential, and not DFT, 2 runs (82 atoms): 107 to 211 s each on one shared H100.", "search for the lowest product with the learned potential PET-MAD and D3(BJ), 2 runs (82 atoms): 135 to 211 s each on 16 vCPUs (Intel Xeon).", "r²SCAN+rVV10 relaxation of a molecule in the DFT code, with the learned potential PET-MAD choosing the steps (2 atoms): 10 s on 8 vCPUs (AMD EPYC).", "r²SCAN+rVV10 single point of a molecule in the DFT code, with a search for lower electronic states (2 atoms): 13 s on 8 vCPUs (AMD EPYC).", "rev-vdW-DF2 single point of a molecule in the DFT code, with a search for lower electronic states (2 atoms): 9 s on 8 vCPUs (AMD EPYC).", "RPBE single point of a molecule in the DFT code, with a search for lower electronic states (2 atoms): 5 s on 8 vCPUs (AMD EPYC).", "HSE06-D3(BJ) single point of a molecule in the DFT code, with a search for lower electronic states (2 atoms): 9 s on 8 vCPUs (AMD EPYC).", "ωB97M-V single point of a molecule in the DFT code, with a search for lower electronic states (2 atoms): 19 s on 8 vCPUs (AMD EPYC).", "rev-vdW-DF2 single point, with a search for lower electronic states, 4 runs (80 to 82 atoms): 42 to 108 s each on 16 vCPUs (AMD EPYC, AMD EPYC 9755, Intel Xeon, Intel Xeon 6975P-C).", "RPBE single point, with a search for lower electronic states, 4 runs (80 to 82 atoms): 28 to 47 s each on 16 vCPUs (AMD EPYC, AMD EPYC 9755, Intel Xeon 6975P-C).", "HSE06-D3(BJ) single point, with a search for lower electronic states (80 atoms): 13 s on one H200.", "ωB97M-V single point, with a search for lower electronic states (80 atoms): 28 s on one H200.", "HSE06-D3(BJ) single point, with a search for lower electronic states (82 atoms): 490 s on 16 vCPUs (Intel Xeon).", "ωB97M-V single point, with a search for lower electronic states (82 atoms): 1,187 s on 16 vCPUs (Intel Xeon).", "r²SCAN+rVV10 force constants by finite differences in the DFT code, 11 runs (80 to 82 atoms): 203 to 881 s each on 16 vCPUs (AMD EPYC, AMD EPYC 9755, Intel Xeon).", "r²SCAN+rVV10 force constants by finite differences in the DFT code (2 atoms): 23 s on 8 vCPUs (AMD EPYC).", "r²SCAN+rVV10 search for saddles and their ends in the DFT code, with the learned potential PET-MAD choosing the steps, 3 runs (82 atoms): 2,358 to 24,763 s each on 16 vCPUs (AMD EPYC, Intel Xeon).", "rev-vdW-DF2 single points on 3 structures in the DFT code, with a search for lower electronic states, 2 runs (82 atoms): 130 to 361 s each on 16 vCPUs (AMD EPYC, AMD EPYC 9755).", "RPBE single points on 3 structures in the DFT code, with a search for lower electronic states, 2 runs (82 atoms): 130 to 244 s each on 16 vCPUs (AMD EPYC 9755, Intel Xeon 6975P-C).", "HSE06-D3(BJ) single points on 3 structures in the DFT code, with a search for lower electronic states, 2 runs (82 atoms): 42 to 54 s each on one H100.", "HSE06-D3(BJ) single point, with a search for lower electronic states, 2 runs (82 atoms): 15 to 17 s each on one H100.", "ωB97M-V single point, with a search for lower electronic states, 2 runs (82 atoms): 32 to 34 s each on one H100.", "single points of a molecule or a capped cluster in HSE06-D3(BJ), ωB97M-V, r²SCAN+rVV10, in a triple-zeta basis, in the DFT code, 4 runs (2 to 30 atoms): 3 to 453 s each on 8 vCPUs (AMD EPYC, Intel Xeon).", "CCSD(T) of a molecule or a capped cluster in a triple-zeta basis, with MP2 in a quadruple-zeta one, in the DFT code, 3 runs (28 to 30 atoms): 256 to 2,054 s each on 32 vCPUs (AMD EPYC, AMD EPYC 9755, Intel Xeon).", "CCSD(T) of a molecule or a capped cluster in a triple-zeta basis, with MP2 in a quadruple-zeta one, in the DFT code (2 atoms): 4 s on 8 vCPUs (AMD EPYC).", "search for open lines to the bond with the learned potential PET-MAD and D3(BJ) (82 atoms): 344 s on 16 vCPUs (Intel Xeon).", "search for an intact product with the learned potential PET-MAD and D3(BJ) (82 atoms): 422 s on 16 vCPUs (AMD EPYC).", "r²SCAN+rVV10 search for a direct attack in the DFT code, with the learned potential PET-MAD choosing the steps (82 atoms): 208 s on 16 vCPUs (AMD EPYC)."]}